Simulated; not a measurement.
{"formula": "Ca3La2UP6", "space_group": "C2/m", "property": "refractive index and optical absorption", "method": {"name": "r²SCAN+rVV10 by independent particles, moved to HSE06's gap, without excitons, local fields, phonons or spin–orbit coupling", "program": "dft", "known_error": "In our tests on 54 crystals with direct gaps over 1.2 eV, it missed the refractive index measured below the gap by 3% on average, while Abbe numbers were about a quarter too high, and absorption near the edge was often only half the measured."}, "notes": ["The onsets share the error of HSE06's gap. In our three tests on gaps that end in an empty f level, HSE06 without spin–orbit coupling lay 0 to 1.1 eV above the measured optical gap.", "Coordinates of k are in the reciprocal axes of the conventional cell."], "caution": "Some of these results are doubtful; see the notes after them.", "values": {"refractive_index_at_long_wavelengths": 3.36, "electronic_permittivity": 11.3, "refractive_index_at_589_nm": 3.82, "refractive_index_at_589_nm_by_polarisation": {"nearly perpendicular to the ab plane": 3.28, "along b": 3.94, "at 7° from a": 4.19}, "birefringence_at_long_wavelengths": 0.162, "birefringence_at_589_nm": 0.913, "abbe_number": null, "onset_of_direct_absorption_at_1_per_μm_eV": 1.34, "onset_above_band_gap_eV": 0.13, "onset_of_direct_absorption_at_10_per_μm_eV": 1.67, "direct_absorption_at_589_nm_per_μm": 34, "efficiency_of_an_ideal_solar_cell_0.5_μm_thick_by_direct_absorption_percent": 28.9}, "structure": {"cell": {"a": 7.234, "b": 12.512, "c": 7.079, "beta": 110.09}, "sites": [["Ca", "2a", 0, 0, 0], ["Ca", "4g", 0, 0.3302, 0], ["La", "4h", 0, 0.1664, 0.5], ["U", "2d", 0, 0.5, 0.5], ["P", "4i", 0.2739, 0, 0.7311], ["P", "8j", 0.2321, 0.3466, 0.7368]], "relaxed_in": "r²SCAN+rVV10", "starting_structure": "a calculated one from the Alexandria database"}, "ground_state": {"method": "r²SCAN+rVV10", "program": "dft", "energy_above_hull_meV_per_atom": 51, "magnetic_order": "none"}, "notes_on_the_results": {"notes": ["Every transition is moved up by 0.54 eV, which makes the least direct gap 1.24 eV, as in HSE06. The band gap in HSE06 is 1.21 eV, and without phonons nothing is absorbed between the two.", "The transition across r²SCAN+rVV10's least direct gap, at the zone-boundary point k = (0, 1, 0.5), is weak: its Kane energy 2|p|²/m is 0.05 eV, as a mean over polarisations. The first transition at that point whose mean Kane energy is 1 eV or more lies 2.25 eV higher.", "Some polarisation reaches 1 per μm at 1.31 eV, and at 1.42 eV all of them do, a spread of 0.12 eV. The first polarisation lies at 45° from a and the last at 34° from a, 78° apart.", "Up to 8 eV, the mean ε₂, smoothed by 0.1 eV, has peaks of 14 at 2.3 eV and 8.7 at 6.5 eV.", "Light of 589 nm lies above the direct gap, so the index there is the real part of a complex one, which we haven't tested and which can change fast with the wavelength. The mean index doesn't rise from 656 nm to 486, where it is 4.02 and 3.10, so it has no Abbe number.", "Sunlight (AM1.5G) offers 39.5 mA/cm² above the band gap of 1.21 eV, of which a film 500 nm thick on a mirror, with no reflection at its front, absorbs 34.4. With only the radiative loss of a perfect absorber with that gap, a film's efficiency would be 28.9%.", "With an empty 5f shell, the real absorption can begin far under HSE06's gap. UO₃'s begins about 1 eV under it (Wei et al., Chem. Sci. 16, 6744, 2025), and uranyl salts absorb from 2.5 eV (Skrodzki et al., Sci. Rep. 8, 11629, 2018), though our HSE06 gives UO₂F₂ a gap of 5.0 eV. If p, d or f levels of uranium form a band edge, spin–orbit coupling mixes them, which can brighten a weak or forbidden transition, though not one that parity forbids, and can shrink the spread between polarisations. r²SCAN+rVV10 misplaces the f levels of La and uranium, so the transitions from or to them are unreliable.", "Spin–orbit coupling, which is left out, narrows the least direct gap by 0.07 eV, and may move the onsets by as much.", "The remaining notes are on the crystal's structure and ground state.", "At its size, the gap in r²SCAN+rVV10 is typically 20 to 40% too narrow, by our tests, and can be under half the real one."]}, "run_times": {"this_property": ["HSE06 single point with band energies (12 atoms, 60 k-points, bands at 5 k-points): 2.8 min on 16 vCPUs (AMD EPYC).", "r²SCAN+rVV10 single point with independent-particle optics (12 atoms, 5×5×5 k-mesh, 155 bands, k·p interpolation between the k-points): 53 s on 16 vCPUs (Intel Xeon).", "r²SCAN+rVV10 single point with independent-particle optics (12 atoms, 5×5×5 k-mesh, 1 k-point for the optics, 70 empty bands): 37 s on 16 vCPUs (Intel Xeon).", "Together these used 69 vCPU-minutes."]}}